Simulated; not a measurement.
{"formula": "Sc6IrAs2", "space_group": "P-62m", "property": "a calculation that gave no result", "of": {"calculation": "magnetocrystalline anisotropy", "settings": {"functional": "r2SCAN", "self-consistent": false}}, "method": {"name": "magnetocrystalline anisotropy, for the crystal as relaxed in r²SCAN", "program": "dft"}, "notes": ["The remaining notes are on the crystal's structure and ground state.", "r²SCAN can give a metal moments that are too large, or that the real one lacks, and can choose the wrong order."], "structure": {"cell": {"a": 7.368, "c": 3.877}, "sites": [["Sc", "3f", 0.4056, 0, 0], ["Sc", "3g", 0.7507, 0, 0.5], ["Ir", "1a", 0, 0, 0], ["As", "2d", "1/3", "2/3", 0.5]], "relaxed_in": "r²SCAN", "starting_structure": "a calculated one from the Alexandria database"}, "ground_state": {"method": "r²SCAN", "program": "dft", "energy_above_hull_meV_per_atom": 33, "magnetic_order": "ferromagnetic"}, "notes_on_the_results": {"notes": ["The anisotropy is not settled, since the spins' response to spin–orbit coupling could not be solved."]}, "run_times": {"this_calculation": ["r²SCAN single point with force-theorem magnetic anisotropy, stopped by an error (9 atoms, 250 k-points, spin-polarised): 39 s on 16 vCPUs (AMD EPYC)."]}}